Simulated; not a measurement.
{"title": "GeF₂ leaving (*Ge)GeF₃, on Ge(110), with one H on each top Ge atom (after 2 HF)", "sort": "elimination of a divalent product", "process": "chemical etching, by neutral molecules or atoms in a vacuum, with no ions, light or solvent", "equation": "(*Ge)GeF₃ → *GeF + GeF₂(g)", "notation": "A star marks an atom that is bound to the rest of the solid, a dot a dangling bond, and (g) one molecule or atom in the gas.", "surface": "Ge(110), with one H on each top Ge atom. On the reacting Ge atom, F took the place of H. The surface had already been through (*Ge)(*GeH)₂GeF + HF(g) → (*Ge)(*GeH)GeF₂ + *GeH₂. Then came (*Ge)(*GeH)GeF₂ + HF(g) → (*Ge)GeF₃ + *GeH₂. Each earlier step gave the lowest such product that a search found, whatever its barrier.", "series": [{"series": "A surface atom hands back one end group and leaves with two (the atom's end groups: F₃; the atom's bonds to the solid: 1; the earlier steps: 2 × HF; the group that moves: F)", "what_changes": "the surface and its site", "here": "Ge(110), with one H on each top Ge atom; site 1; (*Ge)GeF₃"}, {"series": "A surface atom hands back one end group and leaves with two (the surface: Ge(110), with one H on each top Ge atom; the site: 1; the atom's end groups: X₃; the atom's bonds to the solid: 1; the earlier steps: 2 × HX; the group that moves: X)", "what_changes": "the halogen X", "here": "F"}], "method": {"slab": "The slab was cut from the bulk crystal, with 5 atomic layers and an H-capped back. The lowest layer and its H are held. For this record DFT relaxed all but the 24 held atoms of the slab's 88 (Ge₆₀H₂₅F₃), in a periodic cell of 12.00 by 11.31 Å at 90° (1.36 nm²) that is 25 Å high. The cell's sides and the held atoms' places were set beforehand, with our DFT code, another plane-wave PAW code.", "dft": "Plane-wave PAW DFT in VASP 6.6.1, with a cutoff of 500 eV, a 2×2 mesh of k-points shifted from Γ by 0.5 and 0.5 of a step, Gaussian smearing of 0.01 eV and a dipole correction. Each gas is one molecule in a box, at the same cutoff. The PAW datasets are VASP's F_GW_new, Ge_GW, Ge_d and H_GW, whose projectors are applied in real space on slabs. Of an element's two, the one with the d shell as valence is for its atoms in the bonds that the search named, those that leave, those bound to N, O or F before the step, and a gas's. Structures were converged on r²SCAN+rVV10's own forces, to 0.045 eV/Å unless a doubt says otherwise, by our optimiser, in which a learned potential only chooses the next point. Each energy is then a single point from a fresh start, with its total moment held at a whole number. Where a closed shell on a slab had orbitals that polarise easily, or a narrow gap, a start with opposed moments was tried too, and a triplet if that won, if the gap was narrow or, in r²SCAN+rVV10, if one atom had filled and empty levels close together. A molecule with a small gap was tried at other total moments. Other methods began from r²SCAN+rVV10's moments, and on a slab kept an open shell's total. The lowest state is given, and that search can miss a lower one. The values in HSE06-D3(BJ), rev-vdW-DF2 and RPBE are such single points on r²SCAN+rVV10's structures, and not those methods' own minima or saddles. RPBE has no dispersion term, so can put a state that dispersion binds, as it does a large adsorbed molecule, far too high. Short launches in RPBE start each run, seed its spins, and print the charges of r²SCAN+rVV10's orbitals, which they then hold still. Their energies and forces, of which VASP can warn, aren't used. HSE06's exact exchange is on VASP's coarser grid (PRECFOCK = Fast), which by an estimate puts about 1% of such cases off by 0.02 to 0.05 eV, or over 10% of a small value.", "search": "Paths were searched with the potential PET-MAD (PET-MAD-S 1.6, learned from r²SCAN without spin), with D3(BJ) added. From 3 choices of reacting atoms it relaxed 99 poses with the bonds half made, tried to climb from 8 of them to saddles, and drove the bonds from 10 other starts, and found 10 paths, repeats included. 6 of the lowest paths were then tried in DFT. The record gives the lowest, preferring those without side reactions. Each saddle has a negative curvature in DFT, and was followed down on both sides. A lower path, or another reaction altogether, may exist. Beside those counts, a second search from 26 new starts, with another learned potential, offered DFT two further paths. The path that is given came from it. The lowest product was also sought by a second search, from new starts.", "clusters": "A value “on a cluster” is the slab's in HSE06-D3(BJ), plus the named method's less HSE06-D3(BJ)'s on H9F3Ge5, which is cut from each structure around the reacting atoms, with H on its 9 cut bonds. A gas is its own cluster. Those runs are PySCF's, all-electron and scalar-relativistic (X2C), with density fitting and no counterpoise correction. The functionals are in x2c-TZVPPall with added diffuse functions, and the VV10 and rVV10 terms are evaluated on densities that were converged without them. Whatever the cluster leaves out, such as most of a molecule's binding by dispersion, stays the hybrid's. As a test of the cut, the change from r²SCAN+rVV10 to HSE06-D3(BJ) in the barrier differs by 0.04 eV between cluster and slab, or 5% of that value. In six steps of deposition, ωB97M-V's values on a cluster lay a mean 0.07 eV (6%) from its values on the whole slab in our DFT code, mostly binding more, and 0.19 eV (25%) for one adsorption.", "zero_point_terms": "They are harmonic, from the vibrations of 8 atoms at and around the reacting bonds, with all the others held. DFT's are from central differences of 0.03 Å, which soften the turning of an X–H, so that a free H₂'s or HF's reads up to about 200i cm⁻¹. "}, "known_errors": ["Against seven measured activation energies of eliminations from silanes, halodisilanes and germanes in the gas, r²SCAN+rVV10 with zero-point terms was off by 0.18 eV on average (8%), and missed our mark on the changes between like reactions (0.28 eV off, or about 100% of their mean size). On those molecules ωB97M-V (7%) and CCSD(T) (5%) met our marks. Taking SiF₂, SiCl₂, GeCl₂ or GeBr₂ out of a whole dimer on a perfect (100) terrace needed about twice the energy that their measured desorption temperatures imply (2.1 eV or 93% more, for an assumed prefactor of 10¹⁴ per second), which missed our mark, so a real face probably loses them by another route. These checks, and any counts of repeated searches, are from calculations in our DFT code, another code. The quickest 26 of 28 steps that were searched afresh in both codes had the same sort of outcome, though in one a search found only a part of the path. Their r²SCAN+rVV10 barriers and other energies differed by a mean 0.018 eV (under 2%), and by at most 0.05 eV but for two reaction energies (0.13 and 0.28 eV), whose searches probably found different products. The other 2 weren't compared.", "In a random 44 steps with a whole barrier, a harder search from another seed moved that by a mean 0.04 eV (3%), and lowered no highest saddle by over 0.05 eV, but in two it found only a barrier 0.3 or 0.5 eV (5 or 48%) higher. Of eight with a partial or stray path, it lowered one by 1.05 eV (75% of those barriers' mean). Of 11 with no barrier, it gave a saddle in one. ", "Energies are electronic ones, extrapolated to no smearing, with no zero-point, thermal or entropy terms and no spin–orbit coupling. They hold for this slab and coverage, and the slab's size wasn't varied for this case.", "A surface that earlier steps prepared may not be in its lowest form. ", "The earlier steps leave the group in a pit, where its neighbours' new atoms can press on it, and its leaving relieves that strain. "], "reacting_bonds": {"mechanism_searched": "The reacting Ge atom hands F to the Ge atom below it, and leaves.", "site_and_mechanism": "directly", "bonds_to_form": ["Ge45–F84"], "bonds_to_break": ["Ge49–F84", "Ge49–Ge45"]}, "outcome": "One saddle was found on the path. After that the new bonds are made, but what leaves had to be dragged off, and fell back when it was let go, so the path's end is no minimum.", "values": [{"quantity": "barrier", "definition": "The energy of the saddle less that of the surface before the step.", "eV": {"r²SCAN+rVV10": 0.75, "HSE06-D3(BJ)": 0.82, "rev-vdW-DF2": 0.45, "RPBE": 0.41, "ωB97M-V on a cluster": 0.71}, "agreement": "The slab's 3 methods with dispersion span 0.37 eV, or 49% of r²SCAN+rVV10's value.", "zero_point_term_to_add_eV": {"r²SCAN+rVV10": -0.04}}, {"quantity": "reaction energy", "definition": "The energy of the products apart less that of the surface before the step. It's negative where the step releases energy. The surface after is the lowest of 2 relaxed forms.", "eV": {"r²SCAN+rVV10": 0.39, "HSE06-D3(BJ)": 0.36, "rev-vdW-DF2": -0.04, "RPBE": -1.03, "ωB97M-V on a cluster": 0.11}, "agreement": "The slab's 3 methods with dispersion disagree on the sign, and span 0.43 eV, or 110% of r²SCAN+rVV10's value. RPBE, without dispersion, has the opposite sign to r²SCAN+rVV10.", "zero_point_term_to_add_eV": {"r²SCAN+rVV10": -0.06}}], "rate_constants": {"about": "log₁₀ of rates in s⁻¹ over one saddle at one site, by harmonic transition-state theory. Each takes its method's energies, and r²SCAN+rVV10's quantum vibrations of the atoms that the zero-point terms cover, with those under 50 cm⁻¹ raised to that. The spread is that of the methods with dispersion. It isn't the whole error, since tunnelling, other paths, anharmonic motion and the other atoms' entropy are left out. None is given where a barrier is too low for the theory, or from a molecule that the method binds by under 3kT. They haven't been checked against measurements, and aren't rates of growth or etching.", "tables": [{"of": "From the surface before the step over the saddle.", "rates": [{"celsius": 25, "log10_per_second": {"r²SCAN+rVV10": 1.0, "HSE06-D3(BJ)": -0.2, "rev-vdW-DF2": 6.1, "RPBE": 6.6, "ωB97M-V on a cluster": 1.5}, "spread_in_decades": 6.3}, {"celsius": 250, "log10_per_second": {"r²SCAN+rVV10": 6.3, "HSE06-D3(BJ)": 5.6, "rev-vdW-DF2": 9.2, "RPBE": 9.5, "ωB97M-V on a cluster": 6.6}, "spread_in_decades": 3.6}, {"celsius": 600, "log10_per_second": {"r²SCAN+rVV10": 9.1, "HSE06-D3(BJ)": 8.7, "rev-vdW-DF2": 10.9, "RPBE": 11.1, "ωB97M-V on a cluster": 9.3}, "spread_in_decades": 2.2}]}]}, "notes": ["Where two minima follow each other on the path, the saddle between them wasn't located. They can differ in conformation or in bonding.", "A separate search over sites and conformers found no product of this equation alone that lies more than 0.05 eV below this path's."], "states": {"about": "All of these are r²SCAN+rVV10's, unless a key names another method. An atom's number is its place in the cell, and a bonded neighbour is any atom within about 1.3 times the sum of the covalent radii, which at a saddle can be a mere contact. Energies count from the surface before the step, with any arriving gas far away. An imaginary wavenumber is from DFT's curvature along a direction that the optimiser's model gave, so its size is roughly a lower limit. A slab's gap and edges are those of the whole thin slab at its k-points, surface states and underside included, so they aren't the material's own. Those points omit Γ, so they can overstate even the slab's gap, and serve only to compare states. Where a molecule has no bound empty level, its LUMO is a state of its box. The dipole is the whole cell's, and is positive where its positive end is on top. Bader's charges are left out where their basins were doubtful, and on a slab with covalent bonds between like atoms, where their signs can mislead. Hirshfeld's are on another scale, and are usually several times smaller. ", "in_order": [{"state": "the surface before the step", "is": "a minimum", "energy_eV": 0.0, "lengths_Å": {"Ge45–F84": 3.39, "Ge49–F84": 1.75, "Ge49–Ge45": 2.53}, "bonded_neighbours_Å": {"Ge45": "Ge39 2.45, Ge37 2.46, Ge28 2.53, Ge49 2.53", "Ge49": "F87 1.74, F85 1.74, F84 1.75, Ge45 2.53", "F84": "Ge49 1.75"}, "hirshfeld_charges_e": {"Ge45": 0.04, "Ge49": 0.47, "F84": -0.2}, "gap_eV": {"r²SCAN+rVV10": 1.74, "HSE06-D3(BJ)": 2.14}, "band_edges_from_the_vacuum_eV": {"r²SCAN+rVV10": {"highest_filled": -5.46, "lowest_empty": -3.72}, "HSE06-D3(BJ)": {"highest_filled": -5.64, "lowest_empty": -3.5}}, "dipole_e_Å": -0.4}, {"state": "the path's start", "is": "a minimum", "energy_eV": 0.0, "lengths_Å": {"Ge45–F84": 3.71, "Ge49–F84": 1.75, "Ge49–Ge45": 2.53}}, {"state": "the saddle", "is": "a saddle", "energy_eV": 0.75, "lengths_Å": {"Ge45–F84": 2.48, "Ge49–F84": 1.89, "Ge49–Ge45": 2.98}, "angles_deg": {"Ge49–F84–Ge45": 85, "Ge49–Ge45–F84": 39}, "bonded_neighbours_Å": {"Ge45": "Ge37 2.43, Ge39 2.44, Ge28 2.49, Ge49 2.98", "Ge49": "F85 1.77, F87 1.77, F84 1.89, Ge45 2.98", "F84": "Ge49 1.89"}, "hirshfeld_charges_e": {"Ge45": 0.14, "Ge49": 0.36, "F84": -0.21}, "gap_eV": {"r²SCAN+rVV10": 1.16, "HSE06-D3(BJ)": 1.52}, "dipole_e_Å": -0.56}, {"state": "intermediate 1", "is": "a minimum", "energy_eV": -0.11, "lengths_Å": {"Ge45–F84": 1.87, "Ge49–F84": 2.3, "Ge49–Ge45": 4.04}, "bonded_neighbours_Å": {"Ge45": "F84 1.87, Ge39 2.43, Ge37 2.43, Ge28 2.48", "Ge49": "F85 1.77, F87 1.78, F84 2.30", "F84": "Ge45 1.87, Ge49 2.30"}, "hirshfeld_charges_e": {"Ge45": 0.17, "Ge49": 0.44, "F84": -0.19}, "gap_eV": {"r²SCAN+rVV10": 2.01, "HSE06-D3(BJ)": 2.38}, "dipole_e_Å": -0.21}, {"state": "the path's end", "is": "no minimum, but the point to which the atoms were dragged", "energy_eV": 0.08, "lengths_Å": {"Ge45–F84": 1.79, "Ge49–F84": 3.65, "Ge49–Ge45": 5.19}}, {"state": "the surface after the step", "is": "a minimum", "lengths_Å": {"Ge45–F84": 1.78}, "bonded_neighbours_Å": {"Ge45": "F84 1.78, Ge39 2.43, Ge37 2.43, Ge28 2.44", "F84": "Ge45 1.78"}, "hirshfeld_charges_e": {"Ge45": 0.17, "F84": -0.22}, "gap_eV": {"r²SCAN+rVV10": 2.14, "HSE06-D3(BJ)": 2.49}, "band_edges_from_the_vacuum_eV": {"r²SCAN+rVV10": {"highest_filled": -5.08, "lowest_empty": -2.94}, "HSE06-D3(BJ)": {"highest_filled": -5.26, "lowest_empty": -2.77}}, "dipole_e_Å": -0.08}, {"state": "the leaving gas", "is": "a molecule of GeF₂", "bonded_neighbours_Å": {"Ge49": "F87 1.75, F85 1.75"}, "hirshfeld_charges_e": {"Ge49": 0.52}, "homo_lumo_gap_eV": {"r²SCAN+rVV10": 4.81, "HSE06-D3(BJ)": 5.7}}]}, "structures": {"about": "Positions in Å of the reacting groups and the atoms that hold them, with the vacuum along +z. The minima and saddles are r²SCAN+rVV10's. The slab is periodic in its plane, so two bonded atoms may be printed a cell apart.", "the path's start": "Ge28 6.00 1.42 11.36; Ge37 3.93 -1.52 13.29; Ge39 8.06 -1.51 13.28; Ge45 5.99 -0.19 13.30; Ge49 5.89 0.19 15.80; F84 4.33 0.42 16.56; F85 6.93 1.04 16.91; F87 6.15 -1.40 16.47", "the saddle": "Ge28 6.00 1.43 11.32; Ge37 3.91 -1.50 13.26; Ge39 8.08 -1.53 13.23; Ge45 6.00 -0.27 13.13; Ge49 6.51 0.08 16.04; F84 4.90 0.57 15.19; F85 6.55 1.35 17.28; F87 5.81 -1.16 17.10", "the surface after the step": "Ge28 6.00 1.43 11.21; Ge37 3.96 -1.46 13.23; Ge39 8.04 -1.46 13.22; Ge45 6.00 -0.13 13.09; F84 6.02 0.87 14.56"}, "run_times": ["search for the lowest product with the learned potential PET-MAD and D3(BJ), 3 runs (86 to 88 atoms): 179 to 389 s each on 16 vCPUs (AMD EPYC, Intel Xeon).", "relaxations with the learned potential PET-MAD and D3(BJ) (88 atoms): 258 s on 8 vCPUs (AMD EPYC).", "search for the step's paths with the learned potential PET-MAD and D3(BJ) (88 atoms): 1,147 s on 16 vCPUs (AMD EPYC).", "starts for a second search with the learned potential PET-MAD and D3(BJ) (88 atoms): 293 s on 8 vCPUs (AMD EPYC).", "searches for saddles and their ends with a learned potential, and not DFT (88 atoms): 27 s on one shared H100.", "single points on a second search's paths with the learned potential PET-MAD and D3(BJ) (88 atoms): 54 s on 4 vCPUs (AMD EPYC).", "first guesses at the step's saddles with the learned potential PET-MAD and D3(BJ) (88 atoms): 386 s on 16 vCPUs (AMD EPYC).", "relaxations with a learned potential, and not DFT (85 atoms): 10 s on one shared H100.", "checks of the proposed structures with the learned potential PET-MAD and D3(BJ) (88 atoms): 21 s on 8 vCPUs (AMD EPYC).", "single points of a molecule or a capped cluster in HSE06-D3(BJ), ωB97M-V, r²SCAN+rVV10, in a triple-zeta basis, in PySCF, 3 runs (17 atoms): 153 to 210 s each on 16 vCPUs (AMD EPYC, Intel Xeon).", "single points of a molecule or a capped cluster in HSE06-D3(BJ), ωB97M-V, r²SCAN+rVV10, in a triple-zeta basis, in PySCF, 2 runs (3 to 14 atoms): 17 to 78 s each on 8 vCPUs (AMD EPYC)."]}